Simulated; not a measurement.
{"formula": "GaAlSb2", "space_group": "R3m", "property": "point defect", "of": {"defect": "interstitial H"}, "method": {"name": "HSE06 supercell at one k-point, with the atoms held where r²SCAN+rVV10 left them after a search in PBEsol, and corrected for its size", "program": "VASP 6.6.1, with our DFT code for the band gap and the permittivities, and pydefect 0.10.1 for the correction", "known_error": "Hydrogen's levels were 0.09 eV from measured ones on average in eight semiconductors."}, "notes": ["Charges from +1 to −1 were calculated, in a supercell of 48 atoms whose images lie 11.5 Å apart. There, at one mean-value k-point, away from Γ, VASP relaxed twelve defect structures with PBEsol, and then, with r²SCAN+rVV10, the best at each charge that the defect held. A relaxation stops, often at its first step in the second functional, once it is predicted to gain under 4 meV more in the first or 8 meV in the second, and that gain is counted. One that runs out of steps may have up to 50 meV left. The size correction (after Kumagai and Oba) uses a static permittivity of 13.6 to 13.8 by axis.", "Only its likeliest places were calculated, so a lower one may have been missed. Only the nearest neighbours are listed, so longer bonds may be left out.", "The remaining notes are on the crystal's structure and ground state.", "Without spin–orbit coupling, a narrow gap in r²SCAN+rVV10 of a compound of Sb, Te, Hg or Tl can be too wide as well as too narrow.", "With spin–orbit coupling a gap in r²SCAN+rVV10 is usually too narrow, so it needn't be nearer the real one than the gap without."], "structure": {"cell": {"a": 4.338, "c": 21.234}, "sites": [["Ga", "3a", 0, 0, 0], ["Al", "3a", 0, 0, 0.4997], ["Sb", "3a", 0, 0, 0.1246], ["Sb", "3a", 0, 0, 0.6253]], "relaxed_in": "r²SCAN+rVV10", "starting_structure": "a calculated one from the Materials Project"}, "values": {"host_band_gap_eV": 1.05, "stable_charges": [1, -1], "transition_levels": [{"charges": "+1/-1", "above_valence_band_eV": 0.54, "below_conduction_band_eV": 0.51}]}, "ground_state": {"method": "r²SCAN+rVV10", "program": "our DFT code", "energy_above_hull_meV_per_atom": 3, "magnetic_order": "none"}, "notes_on_the_results": {"notes": ["VASP then ran HSE06 on three of the defect's structures and on the perfect cell, with the atoms held. Those are the states that were stable in r²SCAN or might become so, and the hybrid hasn't tested any other charge. The valence-band top is the perfect cell's highest level, moved by r²SCAN's step from its k-point to the true top, and the gap of 1.0 eV is HSE06's by our DFT code. These values leave out spin–orbit coupling, which narrows the ground state's gap by 0.21 eV.", "As the Fermi level rises through the gap, the defect's charge goes from +1 to −1. (+1/−1) lies 0.54 eV above the valence-band top and 0.51 eV below the conduction-band bottom. It takes more than one electron at once (negative U), and there the charge 0 lies 0.50 eV higher by a hydrogen-like estimate.", "Counting from the valence-band top, the study from r²SCAN+rVV10's energies, in the same gap, has (+1/−1) at 0.40 eV.", "At a charge of +1, it has 1 Sb at 1.74 Å and 1 Al at 1.76 Å. At a charge of −1, it has 2 Al at 1.77 to 1.87 Å."]}, "run_times": {"this_property": ["Our DFT code, r²SCAN single point, 2 runs (4 atoms): 5 s (108 k-points) and 8 s (392 k-points) on 4 vCPUs (AMD EPYC).", "Our DFT code, r²SCAN single point with band energies, 4 runs (4 atoms, 196 k-points): from 6 s (bands at 4 k-points) to 12 s (bands at 98 k-points) on 4 vCPUs, summing to 32 s.", "Our DFT code, HSE06 single point with band energies (4 atoms, 108 k-points, bands at 1 k-point): 20 s on 16 vCPUs (AMD EPYC).", "Our DFT code, r²SCAN DFPT Γ-point phonons, permittivity and Born charges with their ground state (4 atoms, 392 k-points, further k-points of its own for the field's response): 2.6 min on 4 vCPUs (Intel Xeon 6975P-C).", "pydefect, finite-size charge corrections, 14 runs: 2 to 3 s each on 4 vCPUs, summing to 31 s.", "Its runs, timed or not, include those on the perfect crystal, and the semilocal search for the defect's structures."]}}